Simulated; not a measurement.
{"formula": "CuIn5Te8", "space_group": "P-42m", "property": "dielectric response", "method": {"name": "r²SCAN perturbation theory for the field, and r²SCAN+rVV10 finite displacements for the vibrations, at 0 K", "program": "dft", "known_error": "In our tests against measurements, in r²SCAN, electronic permittivities over 5, in transition metals' compounds, were typically 16% too high (12 crystals), and static ones under 20 in those compounds were 13% off (10, mostly measured at room temperature)."}, "notes": ["In our tests on crystals that have gaps under 1.5 eV and no Pb or Bi, the electronic permittivity was up to 40% off.", "Our six compounds of Cu had electronic permittivities 15 to 38% too high.", "The indices and the reflectance, at normal incidence, hold well below the gap and above the vibrations, and the polarisability is by Clausius and Mossotti's relation. A single permittivity is a mean over directions, and the single index and the reflectance follow from the mean electronic permittivity. The principal indices are listed lowest first, and the birefringence is their spread.", "Tensors have x along a and y in the plane of a and b, and a Born tensor is that of the atom at its site's listed position, with a row for each direction of the field. An element's sites are numbered in the structure's order.", "The listed frequencies are harmonic, at Γ and transverse, with each degenerate set given once. Stability away from Γ wasn't calculated.", "The static permittivity is for a cell that keeps its shape, so it leaves out any part from a piezoelectric strain.", "The values leave out spin–orbit coupling.", "The remaining notes are on the crystal's structure and ground state.", "r²SCAN+rVV10 puts Cu's and Ag's filled d levels too high, so such a compound's gap is typically 0.6 to 1.1 eV too narrow, and can close.", "With spin–orbit coupling a gap in r²SCAN+rVV10 is usually too narrow, so it needn't be nearer the real one than the gap without."], "caution": "Some of these results are doubtful; see the notes after them.", "structure": {"cell": {"a": 6.21, "c": 12.395}, "sites": [["Cu", "1a", 0, 0, 0], ["In", "1b", 0.5, 0.5, 0.5], ["In", "4m", 0, 0.5, 0.2382], ["Te", "4n", 0.2244, 0.2244, 0.3845], ["Te", "4n", 0.258, 0.258, 0.8984]], "relaxed_in": "r²SCAN+rVV10", "starting_structure": "a guess, made by putting other elements into another crystal's structure, and relaxing or resizing it with learned potentials"}, "values": {"static_permittivity": 13.0, "electronic_permittivity": 10.0, "ionic_permittivity": 3.01, "refractive_index": 3.16, "principal_refractive_indices": [3.145, 3.145, 3.195], "birefringence": 0.049, "reflectance_below_the_gap": 0.27, "electronic_polarisability_Å3_per_formula_unit": 85.6, "static_permittivity_tensor": [[13.2, 0, 0], [0, 13.2, 0], [0, 0, 12.7]], "electronic_permittivity_tensor": [[9.89, 0, 0], [0, 9.89, 0], [0, 0, 10.2]], "born_charges_e": [{"site": "Cu", "mean": 0.75, "tensor": [[0.85, 0, 0], [0, 0.85, 0], [0, 0, 0.54]]}, {"site": "In1", "mean": 2.84, "tensor": [[2.62, 0, 0], [0, 2.62, 0], [0, 0, 3.29]]}, {"site": "In2", "mean": 2.8, "tensor": [[2.82, -0.42, 0], [0.53, 2.91, 0], [0, 0, 2.67]]}, {"site": "Te1", "mean": -2.17, "tensor": [[-2.11, 0.55, -0.43], [0.55, -2.11, -0.43], [-0.45, -0.45, -2.29]]}, {"site": "Te2", "mean": -1.53, "tensor": [[-1.62, 0.95, 0.14], [0.95, -1.62, 0.14], [-0.05, -0.05, -1.34]]}], "infrared_active_frequencies_cm-1": [34, 41, 46, 58, 59, 68, 74, 103, 134, 136, 146, 155, 156, 168, 171, 176, 180], "permittivity_that_each_adds": [0.12, 0.01, 0.18, 0.08, 0.0, 0.01, 0.16, 0.02, 0.0, 0.84, 0.01, 0.02, 0.3, 0.16, 0.71, 0.02, 0.35], "other_optical_frequencies_cm-1": [42, 57, 59, 98, 117, 124, 134, 134, 172, 180, 191], "highest_polar_longitudinal_frequency_cm-1": 191}, "ground_state": {"method": "r²SCAN+rVV10", "program": "dft", "energy_above_hull_meV_per_atom": 7, "magnetic_order": "none"}, "notes_on_the_results": {"notes": ["The least direct gap is only 0.67 eV in r²SCAN+rVV10, whose gaps are usually too narrow, so the electronic permittivity and the figures that grow with it may be too large. In our tests r²SCAN's ε∞ was 7% above measurement in GaAs, but 29% in Cu₂O, whose band edge has d states.", "Of the 3.01 that the ions add to the mean permittivity, 0.84 comes from the vibration at 136 cm⁻¹ (kinetic energy 54% Te and 44% In), 0.71 from that at 171 cm⁻¹ (58% In and 42% Te) and 0.35 from that at 180 cm⁻¹ (71% In and 29% Te). The lowest vibration that adds 0.1 or more is at 34 cm⁻¹ (56% Te, 34% In and 10% Cu), and adds 0.12. The polar vibrations' mean frequency, weighted by what each adds and taken over inverse squares, is 92 cm⁻¹.", "The lowest optical vibration's kinetic energy is 56% Te, 34% In and 10% Cu, and the highest one's 64% In and 36% Te.", "The remaining notes are on the crystal's structure and ground state.", "The crystal lies 7 meV per atom above another structure of this formula, one from the Materials Project in space group C2."]}, "run_times": {"this_property": ["r²SCAN+rVV10 finite-difference Γ-point phonons with their ground state (14 atoms, 72 k-points): 4.1 min on 16 vCPUs (Intel Xeon).", "r²SCAN DFPT permittivity and Born charges with their ground state (14 atoms, 72 k-points, further k-points of its own for the field's response): 3.2 min on 16 vCPUs (Intel Xeon).", "Together these used 1.9 vCPU-hours."]}}